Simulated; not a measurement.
{"formula": "Sr2TiO(PO4)2", "space_group": "Cc", "property": "spontaneous polarisation and its reversal", "method": {"name": "r²SCAN, by the Berry phase along a path from a relaxed non-polar structure, at 0 K", "program": "The DFT code, with our own scripts for that structure, the path, the branch and the barrier", "known_error": "In our tests on 22 ferroelectric phases, the polarisation at 0 K was typically 28% from the one measured at finite temperature and usually too high, by half or more in all five with barriers under 5 meV per atom. At worst it was 6.6 times the measured one in SrBi₂Ta₂O₉ and 3.5 times in Sn₂P₂S₆, or 1.9 and 2.3 times other published values, which we took up only after seeing those misses. No measurement tests the barrier or the field."}, "notes": ["The polarisation is the change from the reference, a non-polar structure halfway to the reversed crystal, on the one branch that the Berry phase follows over 5 points of a path from there to the crystal, which are interpolated and not relaxed. It is the charge that this route carries, and one that moves other atoms, or turns whole molecules, can give another size or the opposite sign.", "The components add as vectors along the cell's oblique axes, and so aren't projections.", "The reference was relaxed with its symmetry held, and is given with its own axes, origin and order of sites.", "The shifts of the crystal's sites run from the reference to the crystal, and are measured from the mean of the O atoms.", "The reference is the top of the path. Another route could be easier.", "The ideal field comes from the path's steepest slope of the energy against the polarisation, with the whole crystal turning over at once. Real crystals switch at far lower fields, by moving the walls between domains, if they don't break down first.", "References were sought only in the crystal's primitive cell. An antipolar order that needs a larger cell wasn't tried, and could lie far lower, even below the crystal.", "The remaining notes are on the crystal's structure and ground state.", "In a wide-gap oxide of Ti, V, Nb, Ta, Mo or W, the gap in r²SCAN is typically 0 to 15% below the measured edge of absorption, by our tests."], "caution": "Some of these results are doubtful; see the notes after them.", "values": {"spontaneous_polarisation_μC_per_cm2": 10.4, "switching_barrier_upper_bound_meV_per_atom": 1.0, "polar_well_depth_upper_bound_meV_per_atom": 1.0, "ideal_switching_field_upper_bound_MV_per_cm": 1.9, "its_components_along_the_axes_μC_per_cm2": {"a": -11.0, "c": -9.9}, "quanta_between_branches_μC_per_cm2": {"a": 34.7, "c": 31.8}, "shifts_along_the_polarisation_Å": {"Sr1": 0.01, "Sr2": 0.0, "Ti": 0.11, "P1": 0.0, "P2": 0.0, "O1": -0.02, "O2": 0.01, "O3": 0.01, "O4": 0.01, "O5": 0.0, "O6": 0.0, "O7": 0.0, "O8": -0.01, "O9": 0.0}, "reference_band_gap_eV": 3.02, "reference_energy_above_the_crystal_meV_per_atom": 1.0, "reference_structure": {"space_group": "C2/c", "cell": {"a": 7.381, "b": 15.881, "c": 6.754, "beta": 120.86}, "sites": [["Sr", "4e", 0, 0.1244, 0.25], ["Sr", "4e", 0, 0.5451, 0.25], ["Ti", "4c", 0.25, 0.25, 0], ["P", "4e", 0, 0.3375, 0.25], ["P", "4e", 0, 0.9238, 0.25], ["O", "4e", 0, 0.709, 0.25], ["O", "8f", 0.1107, 0.3934, 0.464], ["O", "8f", 0.1236, 0.1351, 0.9655], ["O", "8f", 0.157, 0.2776, 0.2284], ["O", "8f", 0.1629, 0.0233, 0.7345]]}}, "structure": {"cell": {"a": 7.376, "b": 15.866, "c": 6.767, "beta": 120.54}, "sites": [["Sr", "4a", -0.0018, 0.0444, -0.0021], ["Sr", "4a", 0, 0.3758, 0.5], ["Ti", "4a", 0.2342, 0.2474, 0.2357], ["P", "4a", -0.0007, 0.1626, 0.5003], ["P", "4a", -0.0006, 0.4236, 0.0001], ["O", "4a", 0.0017, 0.2075, 0.0037], ["O", "4a", 0.11, 0.1068, 0.7135], ["O", "4a", 0.1219, 0.3643, 0.214], ["O", "4a", 0.1563, 0.2224, 0.4769], ["O", "4a", 0.1628, 0.4769, 0.9858], ["O", "4a", 0.3371, 0.0233, 0.5168], ["O", "4a", 0.3433, 0.2771, 0.0221], ["O", "4a", 0.3774, 0.1349, 0.2853], ["O", "4a", 0.3889, 0.3935, 0.7876]], "relaxed_in": "r²SCAN", "starting_structure": "a calculated one from the Materials Project"}, "ground_state": {"method": "r²SCAN", "program": "dft", "energy_above_hull_meV_per_atom": 0, "magnetic_order": "none"}, "notes_on_the_results": {"notes": ["So low a barrier is near the least that the calculation resolves, and heat or zero-point motion may leave the real crystal non-polar.", "The path has a gap at every point that was calculated.", "The search went on to far references, which take a large shear, or a shift of over 1.2 Å for some atom or 0.56 Å as a root mean square. Their paths' values are printed only for comparison, since a real crystal may well not switch by so long a route.", "A far one, in space group C2/c, lies 602 meV per atom above the crystal. Its unrelaxed path's barrier is 777 meV per atom, and it carries 29.9 μC/cm²."]}, "run_times": {"this_property": ["r²SCAN relaxation, 3 runs (28 atoms): from 8 s (24 k-points, 2 steps) to 29 s (36 k-points, 17 steps) on 16 vCPUs (AMD EPYC), summing to 48 s.", "r²SCAN single point, 2 runs (28 atoms): 11 s (120 k-points) and 14 s (96 k-points) on 16 vCPUs (AMD EPYC).", "r²SCAN single point with band energies, 4 runs (28 atoms): from 10 s (36 k-points, bands at 20 k-points) to 17 s (24 k-points, bands at 82 k-points) on 16 vCPUs (AMD EPYC), summing to 54 s.", "r²SCAN single point with Berry-phase polarisation, 16 runs (28 atoms): from 11 s (4×4×4 k-mesh) to 23 s (5×5×5 k-mesh) on 16 vCPUs (AMD EPYC), summing to 4.9 min.", "Together these used 1.9 vCPU-hours."]}}